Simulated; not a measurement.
{"formula": "Co2FeSn", "space_group": "Fm-3m", "property": "orbital make-up of the electronic states", "method": {"name": "r²SCAN, with Löwdin's projections of the states", "program": "our DFT code", "known_error": "In our tests on 61 crystals, our DFT code and VASP agreed within 0.05 eV on a centre and 1 point on a share nine times in ten, but another choice of orbitals often changes a share by 10 to 60% of itself, and typically moves a centre by 0.1 eV, or by 0.3 for an early metal's d and 0.7 for a metal's p."}, "notes": ["Our DFT code projects the states on free atoms' orbitals, made orthogonal by Löwdin's method, and our own script averages over energy, so counts and shares are approximate.", "A shell's centre is the mean energy of the middle 80% of its filled states, over all its element's atoms, and its marks are the means around their 10% and 90% points. Its count includes its share of the bonds, so a formally empty shell has one too.", "Energies are from the Fermi level, and states are counted down to −12 eV, or −17 for Sn 5s and Sn 5p. A shell may have gaps between its marks, so its centre is a mean and needn't be a level. Weight in a distant band can pull a mark far out, and the centre too.", "Densities of states are of both spins, and are converged to about 5%, except beside narrow peaks and in dips. Those at the Fermi level are averaged over about 0.1 eV, so beside a steep edge they take in its tail.", "The rest of the states lies in shells that aren't named, such as most elements' outer s, or in no orbital, as between the atoms. Most metals' empty p shells aren't projected on, so their neighbours' counts and shares take in part of that weight.", "These states are calculated without spin–orbit coupling, which would split Sn 5p.", "The remaining notes are on the crystal's structure and ground state.", "r²SCAN puts the magnetic metals Cr, Fe and Co too low in energy beside many of their compounds, so one that has been made can seem unstable, most of all where that element is among its competing phases. r²SCAN puts grey tin, the reference for Sn, about 0.1 eV per atom too far below white tin, the metal (against the real difference in Mehl et al., arXiv:2010.07168). So a metal's formation energy can be about 0.1 eV too high for each Sn atom, as our fit to measured intermetallics also finds, with a wide scatter. That changes its energy above the hull only where elemental Sn is a competing phase.", "r²SCAN can give a metal moments that are too large, or that the real one lacks, and can choose the wrong order."], "values": {"filled_shells": {"Co 3d": {"electrons_per_atom": 7.9, "centre_eV": -2.53, "lower_mark_eV": -4.5, "upper_mark_eV": -1.1}, "Fe 3d": {"electrons_per_atom": 6.6, "centre_eV": -3.76, "lower_mark_eV": -5.5, "upper_mark_eV": -2.0}, "Sn 5s": {"electrons_per_atom": 1.4, "centre_eV": -9.14, "lower_mark_eV": -10.8, "upper_mark_eV": -4.6}, "Sn 5p": {"electrons_per_atom": 3.3, "centre_eV": -4.57, "lower_mark_eV": -6.9, "upper_mark_eV": -1.5}}, "states_at_the_fermi_level_per_eV_per_atom": 0.14, "mean_states_per_eV_per_atom_in_ranges_from_the_fermi_level": {"−1.5 to 0 eV": 0.68, "−0.3 to 0 eV": 0.15, "0 to 0.3 eV": 0.14, "0 to 1.5 eV": 1.01}, "shares_at_the_fermi_level_percent": {"Sn 5p": 35, "Co 3d": 33, "Fe 3d": 8, "Sn 5s": 5, "the rest": 19}, "states_at_the_fermi_level_per_eV_per_atom_of_its_element": {"Co 3d": 0.097, "Fe 3d": 0.044, "Sn 5s": 0.029, "Sn 5p": 0.2}}, "structure": {"cell": {"a": 5.961}, "sites": [["Co", "8c", 0.25, 0.25, 0.25], ["Fe", "4a", 0, 0, 0], ["Sn", "4b", 0.5, 0.5, 0.5]], "relaxed_in": "r²SCAN", "starting_structure": "a calculated one from the Alexandria database"}, "ground_state": {"method": "r²SCAN", "program": "our DFT code", "energy_above_hull_meV_per_atom": 59, "magnetic_order": "ferromagnetic"}, "notes_on_the_results": {"notes": ["Within 1.5 eV of the Fermi level the density of states, per eV and atom and averaged over about 0.1 eV, is highest (1.82) at +0.65 eV. It stays above half of that from +0.43 to +1.38 eV. Within 1.5 eV of the Fermi level it is lowest (0.14) at +0.20 eV."]}, "run_times": {"this_property": ["Our DFT code, r²SCAN single point with density of states (4 atoms, 10×10×10 k-mesh, 19×19×19 k-mesh for the density of states, spin-polarised): 27 s on 4 vCPUs (AMD EPYC)."]}}